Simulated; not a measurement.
{"property": "migration barrier of a dopant or an impurity", "host": "AlN", "host_structure": "wurtzite", "guest": "Zr", "defect": "interstitial Zr", "charge": 4, "unpaired_electrons": 0, "choice_of_charge": "A rough first look in r²SCAN tried the charges +4, +3 and +2. This one was taken as the lowest of those over part of the gap. It needn't be the stable one at a given Fermi level.", "definition": "The highest point of the lowest path that was found on which the guest can travel without end in at least one direction, counted from the defect's lowest form (a form is a relaxed local minimum), at a fixed charge and spin. As for diffusion in equilibrium, the path needn't pass through that form, though a guest that starts there has to get out of it first. The guest may take a host atom's site while that atom stays beside it (within 3.3 Å for the lowest form, unless the path has a lower one, and about 4.7 Å on the way, or 0.3 Å more in the larger cell). It leaves out the energy to form the defect, and any trapping at others.", "method": "Plane-wave PAW DFT in our DFT code, on the host's r²SCAN lattice, with the supercell fixed and all atoms free. Forms were relaxed from many starts and joined by climbing-image elastic bands, in r²SCAN at 420 eV, in 96 sites with one mean-value k-point. The search then went on from its low forms and hops in 300 sites with the Γ point. In all it took 161 relaxations and 137 bands in r²SCAN. r²SCAN's barrier is from single points on the deciding structures, at 520 eV with one mean-value k-point. HSE06's adds to each of those the change from r²SCAN to HSE06 in the 96-site cell, where both relaxed the forms and the bands. HSE06 had no search of its own. The barrier has no spin polarisation. Single points at 420 eV, with the searches' k-points, then tested the lowest form and the highest saddle against r²SCAN's triplet and, if that lay under 2.5 eV above, against a start with opposite spins. Warnings about magnetism can come from those. A charged cell has a uniform background, and no correction, which would nearly cancel in a barrier. There is no zero-point, thermal, spin–orbit or added dispersion term.", "known_errors": "Against measured barriers of interstitials, r²SCAN missed 13 in covalent semiconductors, mostly silicon, by 0.11 eV on average (at worst 0.75 too low); 5 of H, Li and He in TiO₂, SnO₂ and In₂O₃ by 0.42 eV on average (at worst 1.15 too low); and 10 loosely measured ones, most in nitrides, by 0.43 eV on average (at worst 1.15 too low). HSE06 did about as well. None was of a halogen or in HfO₂, ZrO₂ or Al₂O₃, and a measured barrier can include trapping or be along a harder direction. The search can miss a lower form or path. A second one, with other random starts and twice the effort, moved 3 of 97 barriers by over 0.1 eV. VASP, on the same structures, came within 0.02 eV of 18 r²SCAN barriers of closed-shell defects in hosts with a gap, on average, and 0.11 at worst.", "doubts": ["Some of these results are doubtful; see the notes after them."], "migration_barrier_eV": {"r2SCAN": 1.83, "HSE06": 1.81}, "r2SCAN_barrier_is_for_travel": "within the (0 0 1) plane", "directions": {"about": "These are r²SCAN's as relaxed, and those by extent count from form A. Directions and planes are in the conventional cell, and stand for their equivalents, which together may span more dimensions than one path does. All but the lowest had a lighter search, and so are upper bounds.", "r2SCAN_barriers_by_extent_of_travel_eV": {"within the (0 0 1) plane": 1.84, "in all three dimensions": 2.18}, "if_it_never_rests_on_a_host_site": {"r2SCAN_barrier_eV": 3.01, "from_a_form_whose_r2SCAN_energy_is_eV": 0.52, "which_is": "Zr between the sites. Nearest to the guest are 4 N at 2.00 to 2.20 Å and 2 N at 2.47 Å."}}, "path": {"about": "Structures and energies here are r²SCAN's as relaxed, before the final single points, and energies count from form A. A letter stands for all of a form's copies by symmetry, and a hop may be taken either way. Up to five of the lowest forms are listed, with those on the path. Other atoms than those named may lie well off their sites.", "forms": {"A": {"r2SCAN_energy_eV": 0.0, "is": "Zr on a site of Al, with a displaced Al atom 2.9 Å from it. Nearest to the guest are 4 N at 2.01 to 2.08 Å."}, "B": {"r2SCAN_energy_eV": 0.27, "is": "Zr on a site of Al, with a displaced Al atom 2.7 Å from it. Nearest to the guest are 4 N at 2.01 to 2.10 Å."}, "C": {"r2SCAN_energy_eV": 0.39, "is": "Zr 0.4 Å from a site of Al, with a displaced Al atom 2.6 Å from it. Nearest to the guest are 4 N at 1.96 to 2.18 Å."}, "D": {"r2SCAN_energy_eV": 0.48, "is": "Zr 0.5 Å from a site of Al, with a displaced Al atom 2.6 Å from it. Nearest to the guest are 3 N at 1.95 to 2.06 Å and 2 N at 2.29 to 2.43 Å."}, "E": {"r2SCAN_energy_eV": 0.52, "is": "Zr between the sites. Nearest to the guest are 4 N at 2.00 to 2.20 Å and 2 N at 2.47 Å."}, "F": {"r2SCAN_energy_eV": 0.54, "is": "Zr between the sites. Nearest to the guest are 3 N at 2.05 Å and 3 N at 2.40 Å."}}, "hops": [{"hop": 1, "between": ["A", "B"], "largest_moves": "Al by 0.8 Å and Al by 0.7 Å", "r2SCAN_energies_along_it_eV": [0.0, 0.32, 0.42, 0.35, 0.27]}, {"hop": 2, "between": ["E", "B"], "largest_moves": "Al by 1.8 Å, Zr by 1.8 Å and Al by 1.0 Å", "r2SCAN_energies_along_it_eV": [0.52, 0.79, 0.99, 1.46, 1.84, 1.64, 1.35, 1.05, 0.45, 0.27], "is_the_highest": true}, {"hop": 3, "between": ["E", "F"], "largest_moves": "Al by 0.7 Å", "r2SCAN_energies_along_it_eV": [0.52, 0.58, 0.63, 0.58, 0.54]}], "a_sequence_of_hops_that_repeats": [1, 2, 3, 3, 2, 1], "at_the_highest_saddle": "Nearest to the guest are 5 N at 1.95 to 2.39 Å."}, "r2SCAN_as_relaxed_by_sites_in_the_supercell_eV": {"96": 1.69, "300": 1.84, "96, for the larger cell's form and saddle": 1.76}, "structures": {"about": "The cells are the host's r²SCAN ones. The atoms are those within 4.5 Å of the guest, in Å from it, as r²SCAN relaxed them. The saddle needn't lie beside the lowest form.", "space_group": "P6_3mc (186)", "conventional_cell_ang": [[3.107, 0.0, 0.0], [-1.553, 2.69, 0.0], [0.0, 0.0, 4.978]], "supercell_ang": [[0.0, 0.0, 14.935], [15.533, 0.0, 0.0], [-7.767, 13.452, 0.0]], "lowest_form": ["Zr 0.00 0.00 0.00", "N 0.00 -1.88 -0.70", "N 0.00 0.09 2.03", "N -1.54 1.17 -0.79", "N 1.54 1.16 -0.79", "Al 0.00 2.31 -1.71", "N 0.00 0.10 -3.08", "Al 0.00 -1.77 2.54", "Al -1.59 -2.69 -0.04", "Al 1.60 -2.69 -0.04", "Al 0.00 -1.80 -2.60", "Al -3.17 0.10 -0.05", "Al 3.17 0.10 -0.05", "Al -1.59 1.01 2.57", "Al 1.59 1.01 2.57", "Al -1.69 0.88 -2.73", "Al 1.70 0.88 -2.73", "Al -1.66 2.90 0.13", "Al 1.66 2.90 0.13", "N -1.54 -2.59 1.85", "N 1.55 -2.59 1.85", "N -3.08 -1.68 -0.64", "N 3.08 -1.68 -0.64", "N -3.07 0.11 1.83", "N 3.07 0.11 1.83", "N 0.00 3.62 -0.47", "N -1.57 2.78 1.96", "N 1.57 2.78 1.96", "Al -3.10 -1.70 2.45", "Al 3.11 -1.70 2.45", "N -1.57 -2.62 -3.14", "N 1.57 -2.62 -3.14", "N -1.45 2.75 -3.11", "N 1.45 2.75 -3.11", "Al -3.13 -1.75 -2.55", "Al 3.13 -1.75 -2.55", "Al 0.00 3.70 2.52"], "highest_saddle": ["Zr 0.00 0.00 0.00", "N -0.08 -1.19 1.55", "N 1.52 -0.19 -1.37", "N -1.72 -0.22 -1.22", "N 1.41 1.40 1.10", "N -1.59 1.40 1.11", "Al 1.64 1.70 -0.90", "Al -1.81 1.66 -0.84", "Al 1.63 -0.35 2.04", "N -0.10 2.35 -1.32", "Al -0.87 -1.55 -2.04", "Al -1.79 -0.34 2.00", "Al -0.10 2.42 1.81", "Al 3.03 -1.19 -0.72", "N -0.13 -3.07 -1.48", "N 3.01 -1.20 1.19", "Al -3.29 -1.17 -0.65", "Al -0.09 -3.05 1.86", "Al 1.51 -0.27 -3.26", "N -3.23 -1.21 1.23", "N -0.16 -1.25 -3.74", "Al -0.10 2.42 -3.27", "N 1.49 -0.30 3.84", "N -1.68 -0.30 3.83", "Al 1.45 -3.87 -0.75", "N 3.14 2.49 -1.39", "Al 3.03 2.39 1.75", "Al -0.10 4.22 -0.73", "N 1.44 -3.87 1.16", "N -0.09 4.16 1.16", "Al -1.65 -3.93 -0.71", "N -3.30 2.46 -1.38", "N 1.46 1.51 -3.80", "N -1.64 -3.87 1.18", "Al -3.21 2.39 1.76", "N -0.10 2.37 3.69", "Al -1.75 -0.20 -4.04", "N 3.00 -2.97 -1.33", "N -3.13 -2.92 -1.35"]}, "notes_on_the_results": {"doubts": ["In r²SCAN a form with the displaced host atom further from the guest, or the host further rearranged, lies up to 0.6 eV below the lowest compact form. It isn't the zero here, so the barrier may be too low by that much, or the defect may break up before it travels."]}, "warnings_in_any_run_including_those_set_aside": {"cutoff_below_recommended": "The cutoff of 420 eV is below the recommended 500 eV.", "changed_orbitals": "An atom's p, d or f electrons moved to other orbitals or atoms between two SCF runs.", "lost_moment": "An atom or the cell lost its initial magnetic moment.", "neb_end_point": "The first end point is at least 0.021 eV higher than another geometry on the same side of the energy maximum, so the barrier from this end point is underestimated."}, "run_times": ["a first look at one charge, with several r²SCAN relaxations side by side, in our DFT code (97 atoms): 249 s on 16 vCPUs (AMD EPYC).", "a stretch of the search, which is many r²SCAN relaxations and elastic bands, in our DFT code, 3 runs (97 to 301 atoms): 1,403 to 6,254 s each on 16 vCPUs (AMD EPYC).", "r²SCAN single point, in our DFT code, 2 runs (97 atoms): 13 to 15 s each on 16 vCPUs (AMD EPYC).", "r²SCAN single point, at the higher cutoff and on the finer mesh, in our DFT code, 3 runs (301 atoms): 49 to 59 s each on 16 vCPUs (AMD EPYC).", "relaxations in r²SCAN and then in HSE06, in our DFT code (97 atoms): 52 s on 16 vCPUs (AMD EPYC).", "elastic bands in r²SCAN and then in HSE06, with their ends' relaxations, in our DFT code, 2 runs (97 atoms): 236 to 247 s each on 16 vCPUs (AMD EPYC).", "HSE06 single point, in our DFT code (97 atoms): 34 s on 16 vCPUs (AMD EPYC).", "r²SCAN single points that test a closed shell against spin-polarised states, in our DFT code, 3 runs (97 to 301 atoms): 36 to 123 s each on 16 vCPUs (AMD EPYC)."]}